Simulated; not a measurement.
{"formula": "Sn2P2S6", "space_group": "Pc", "property": "surface energy and band edges", "of": {"face": "(1 0 -2)", "terminations": ["half a plane of Sn, with S at 0.15 Å beneath it as cut", "half a plane of Sn, with S at 1.54 Å beneath it as cut"]}, "method": {"name": "r²SCAN on a slab", "program": "dft"}, "notes": ["The cut leaves half of one plane on each side, and a face that ends in a whole plane can have very different values.", "The cut breaks 3.3 Sn–S (2.67 to 2.83 Å) bonds per nm², besides 2.2 Sn–S (3.20 to 3.29 Å) contacts, for the two new faces together.", "The slab's two sides differ, so its energy and stress are their means, and any pair of numbers is in the order of the terminations.", "The slab is bare and stoichiometric. A learned potential (PET-OMat) chose its cut.", "The values leave out spin–orbit coupling.", "The remaining notes are on the crystal's structure and ground state.", "The gap in r²SCAN is typically 20 to 30% too narrow, by our tests."], "caution": "Some of these results are doubtful; see the notes after them.", "structure": {"cell": {"a": 6.601, "b": 7.577, "c": 11.885, "beta": 123.88}, "sites": [["Sn", "2a", 0, 0.1042, 0], ["Sn", "2a", 0.4599, 0.3623, 0.5175], ["P", "2a", 0.08, 0.3628, 0.6414], ["P", "2a", 0.3289, 0.1435, 0.7708], ["S", "2a", 0.101, 0.0527, 0.2494], ["S", "2a", 0.3121, 0.4507, 0.1524], ["S", "2a", 0.4889, 0.0681, 0.6723], ["S", "2a", 0.5569, 0.2309, 0.9612], ["S", "2a", 0.8575, 0.2513, 0.4562], ["S", "2a", 0.905, 0.4525, 0.726]], "relaxed_in": "r²SCAN", "starting_structure": "a measured one from the Crystallography Open Database", "slab": {"atoms": 60, "thickness_A": 16.5, "surface_cell": {"a": 7.58, "b": 11.86, "gamma": 90.0}}}, "values": {"mean_surface_energy_J_per_m2": null, "ionisation_energy_eV": null, "electron_affinity_eV": null}, "ground_state": {"method": "r²SCAN", "program": "dft", "energy_above_hull_meV_per_atom": 0, "magnetic_order": "none"}, "notes_on_the_results": {"notes": ["As cut, the slab has an electric field inside, from a polar cut or from charge that passes between its sides, and it wasn't relaxed. Another termination of this face needn't have one. Such a field tilts a slab's levels, and makes its energy depend on its thickness. So its figures are unreliable, and none is given as a value.", "The remaining notes are on the crystal's structure and ground state.", "Its volume ends 8% larger than in the measured structure from which it began, which is beyond the usual error."], "on_the_method": {"known_error": "None applies, since it gives no value."}}, "run_times": {"this_property": ["The learned potential PET-OMat, first guess at the structure, which DFT may not use (20 atoms): 13 s on 4 vCPUs (AMD EPYC).", "The learned potential PET-OMat, screening and relaxations of candidate slabs, 4 runs (at most 128 atoms): from 2.3 min (1 face) to 6.8 min (13 faces) on 16 vCPUs (AMD EPYC), summing to 14 min.", "r²SCAN relaxation in a fixed cell, 4 runs (cell with vacuum): from 31 s (40 atoms, 6 k-points, 6 steps) to 3.0 min (120 atoms, 4 k-points, 8 steps) on 16 vCPUs (AMD EPYC), summing to 6.0 min.", "r²SCAN single point, 18 runs: from 11 s (40 atoms, 16 k-points) to 4.2 min (60 atoms, 45 k-points, cell with vacuum) on 16 vCPUs (AMD EPYC), summing to 25 min.", "r²SCAN single point, 5 runs: from 17 s (20 atoms, 30 k-points) to 30 s (40 atoms, 4 k-points, cell with vacuum) on 4 vCPUs (AMD EPYC), summing to 1.9 min.", "r²SCAN single point with band energies, 2 runs (cell with vacuum): 90 s (60 atoms, 12 k-points, bands at 17 k-points) and 4.1 min (120 atoms, 4 k-points, bands at 14 k-points) on 16 vCPUs (AMD EPYC).", "r²SCAN single point with band energies, 2 runs (20 atoms, bands at 1 k-point): 13 s (16 k-points) and 17 s (24 k-points) on 4 vCPUs (AMD EPYC).", "HSE06 single point with band energies (20 atoms, 24 k-points, bands at 6 k-points): 40 s on 32 vCPUs (AMD EPYC).", "HSE06 single point, 2 runs (cell with vacuum): 4.1 min (80 atoms, 1 k-point) and 5.7 min (40 atoms, 4 k-points) on 16 vCPUs (AMD EPYC).", "Together these used 17 vCPU-hours.", "These runs were for 6 cuts of its faces together."]}}